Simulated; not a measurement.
{"formula": "Pb2LuAl3O8", "space_group": "Pn-3m", "property": "spin–orbit splittings at the band edges", "method": {"name": "r²SCAN with spin–orbit coupling", "program": "dft", "known_error": "In our tests on 11 semiconductors with no atom heavier than tellurium, r²SCAN's split-off energies were typically 5% under the measured ones (in Carrier and Wei, arXiv:cond-mat/0403409), while its gaps are usually too narrow, and its spin splittings have had only one test against measurement (Sakano et al., arXiv:1205.3005)."}, "notes": ["The bands, and so the gap, were made self-consistent with spin–orbit coupling, with no atom moved.", "The crystal has an inversion, which with time reversal keeps every level twofold, so no band's spins are split.", "r²SCAN puts lutetium's filled 4f level too high, so it may form the valence top here or mix into it, where a real crystal's doesn't.", "The remaining notes are on the crystal's structure and ground state.", "The gap in r²SCAN is typically 20 to 30% too narrow, by our tests.", "With spin–orbit coupling a gap in r²SCAN is usually too narrow, so it needn't be nearer the real one than the gap without."], "caution": "The crystal's structure or ground state is in some doubt; see the notes after the results.", "values": {"r²SCAN_gap_without_the_coupling_eV": 3.34, "r²SCAN_gap_with_the_coupling_eV": 2.84, "valence_top_at": "Γ", "conduction_bottom_at": "R", "valence_spin_splitting_meV": 0, "valence_spin_splitting_coefficient_α_eV_Å": 0, "conduction_spin_splitting_meV": 0, "conduction_spin_splitting_coefficient_α_eV_Å": 0}, "structure": {"origin_choice": 2, "cell": {"a": 9.404}, "sites": [["Pb", "8e", 0.3845, 0.3845, 0.3845], ["Lu", "4b", 0, 0, 0], ["Al", "12f", 0.5, 0.25, 0.75], ["O", "8e", 0.1363, 0.1363, 0.1363], ["O", "24k", 0.0901, 0.0901, 0.7654]], "relaxed_in": "r²SCAN", "starting_structure": "a measured one from the Crystallography Open Database"}, "ground_state": {"method": "r²SCAN", "program": "dft", "energy_above_hull_meV_per_atom": 54, "magnetic_order": "none"}, "notes_on_the_results": {"notes": ["Without the coupling, the valence edge at Γ is a threefold level. With it, the second pair of levels there lies under 1 meV lower than the first, and the third 35 meV lower. The closest fit to one threefold level has a split-off energy of 35 meV. That doesn't count as a value, since without the coupling another level lies only 142 meV beyond it, and may be among those pairs.", "Without the coupling, the conduction edge at R is a threefold level. With it, the second pair of levels there lies 512 meV higher than the first, and the third 512 meV higher. The closest fit to one threefold level has a split-off energy of 512 meV. That doesn't count as a value, since without the coupling another level lies 1.14 eV higher, and the coupling here may be strong enough to mingle the two.", "The remaining notes are on the crystal's structure and ground state.", "The ground state's band edges weren't searched for again with spin–orbit coupling, so its gap with that may be too wide."]}, "run_times": {"this_property": ["r²SCAN+SOC single point with band energies (56 atoms, 3×3×3 k-mesh, with a search for the band edges over many further k-points): 45 s on 16 vCPUs (AMD EPYC)."]}}